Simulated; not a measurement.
{"formula": "NaReO2F4", "space_group": "P-42_1m", "property": "orbital make-up of the electronic states", "method": {"name": "r²SCAN+rVV10, with Löwdin's projections of the states", "program": "our DFT code", "known_error": "In our tests on 61 crystals, our DFT code and VASP agreed within 0.05 eV on a centre and 1 point on a share nine times in ten, but another choice of orbitals often changes a share by 10 to 60% of itself, and typically moves a centre by 0.1 eV, or by 0.3 for an early metal's d and 0.7 for a metal's p."}, "notes": ["Our DFT code projects the states on free atoms' orbitals, made orthogonal by Löwdin's method, and our own script averages over energy, so counts and shares are approximate.", "A shell's centre is the mean energy of the middle 80% of its filled states, over all its element's atoms, and its marks are the means around their 10% and 90% points. Its count includes its share of the bonds, so a formally empty shell has one too.", "What a shell has below the lowest energy that is counted, as in the 2s bands of N, O and F, is left out, so its count can be short.", "Energies are from the valence-band top, and states are counted down to −12 eV. A shell may have gaps between its marks, so its centre is a mean and needn't be a level. Weight in a distant band can pull a mark far out, and the centre too.", "The shares of the highest filled and the lowest empty state are means over any states that are degenerate with them. Those within 0.3 eV can differ, since a flatter band nearby can outweigh that state.", "The rest of the states lies in shells that aren't named, such as most elements' outer s, or in no orbital, as between the atoms. Most metals' empty p shells aren't projected on, so their neighbours' counts and shares take in part of that weight.", "These states are calculated without spin–orbit coupling, which would split Re 5d.", "The remaining notes are on the crystal's structure and ground state.", "The gap of a halide in r²SCAN+rVV10 is typically 25 to 35% too narrow, by our tests.", "With spin–orbit coupling a gap in r²SCAN+rVV10 is usually too narrow, so it needn't be nearer the real one than the gap without."], "structure": {"cell": {"a": 4.929, "c": 9.079}, "sites": [["Na", "2c", 0, 0.5, 0.0908], ["Re", "2c", 0, 0.5, 0.706], ["O", "4e", 0.1894, 0.6894, 0.5911], ["F", "4e", 0.178, 0.678, 0.8816], ["F", "4e", 0.2354, 0.7354, 0.2587]], "relaxed_in": "r²SCAN+rVV10", "starting_structure": "a calculated one, made by putting other elements into a structure from the Materials Project or the Crystallography Open Database and relaxing it with the learned potential PET-OMat"}, "values": {"filled_shells": {"Re 5d": {"electrons_per_atom": 3.7, "centre_eV": -4.44, "lower_mark_eV": -5.3, "upper_mark_eV": -2.3}, "O 2p": {"electrons_per_atom": 4.4, "centre_eV": -1.74, "lower_mark_eV": -4.5, "upper_mark_eV": 0.0}, "F 2p": {"electrons_per_atom": 5.6, "centre_eV": -2.4, "lower_mark_eV": -4.9, "upper_mark_eV": -1.0}}, "shares_within_0.3_eV_of_the_valence_band_top_percent": {"O 2p": 85, "F 2p": 14, "the rest": 1}, "shares_within_0.3_eV_of_the_conduction_band_bottom_percent": {"Re 5d": 56, "O 2p": 26, "F 2p": 15, "the rest": 3}, "shares_of_the_highest_filled_state_percent": {"O 2p": 86, "F 2p": 12, "the rest": 1}, "shares_of_the_lowest_empty_state_percent": {"Re 5d": 56, "O 2p": 24, "F 2p": 16, "the rest": 4}}, "ground_state": {"method": "r²SCAN+rVV10", "program": "our DFT code", "energy_above_hull_meV_per_atom": 0, "magnetic_order": "none"}, "run_times": {"this_property": ["Our DFT code, r²SCAN+rVV10 single point with density of states (16 atoms, 75 k-points, 726-point k-mesh for the density of states): 19 s on 16 vCPUs (Intel Xeon)."]}}